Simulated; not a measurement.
{"formula": "AgP3S6", "space_group": "P2/c", "property": "Seebeck coefficient against doping and temperature", "of": {"carriers": "electrons"}, "method": {"name": "Boltzmann equation at a constant relaxation time, on r²SCAN's bands with spin–orbit coupling and without rVV10", "program": "The DFT code and BoltzTraP2 26.3.1", "known_error": "In our only tests with gaps over 1 eV in r²SCAN, on three oxides and TiCoSb, whose gaps reach 2.2 eV, it fell short of all 14 measured coefficients, typically by a third. Our checks add no k-points between the lines that a note describes, so a value can occasionally be off by several times what they show, above all where many bands cross near an edge, as in a supercell."}, "notes": ["Each mass is that of one parabolic band with as many electrons and the same conductivity or Seebeck coefficient.", "The values without an axis are for grains of all orientations side by side. In so low a symmetry the axes are the conductivity's principal ones, which are found anew at each doping and temperature.", "While one sign of carrier conducts, the coefficient depends on how the relaxation time changes with energy, and not on its length. The second set of values has scattering in proportion to the density of states, which in doped crystals missed measurements by more, nearly always falling short, and sometimes had the wrong sign.", "The highest power factor is sought among the dopings of 10¹⁷ to 10²¹ per cm³ that give the coefficient the carriers' own sign, and leave the Fermi level within 0.5 eV of the gap.", "Doping only moves the Fermi level in the static crystal's bands, which is crude at 10²¹ per cm³. Phonon drag and polarons are left out, and whether the crystal can be so doped or so heated isn't calculated.", "The remaining notes are on the crystal's structure and ground state.", "r²SCAN+rVV10 puts Cu's and Ag's filled d levels too high, so such a compound's gap is typically 0.6 to 1.1 eV too narrow, and can close."], "values": {"net_doping_per_cm3": [1e+18, 1e+19, 1e+20, 1e+21], "seebeck_coefficient_microvolt_per_K": {"300 K": [-617, -419, -226, -77], "600 K": [-711, -513, -317, -141], "900 K": [-759, -561, -363, -173]}, "seebeck_coefficient_with_scattering_by_density_of_states_microvolt_per_K": {"300 K": [-568, -370, -178, -17], "600 K": [-652, -454, -258, -89], "900 K": [-713, -515, -318, -140]}, "seebeck_coefficient_by_axis_microvolt_per_K": {"best conducting": {"300 K": [-627, -429, -235, -77], "600 K": [-711, -512, -316, -132], "900 K": [-751, -552, -355, -161]}, "second": {"300 K": [-604, -406, -213, -74], "600 K": [-710, -512, -317, -157], "900 K": [-774, -575, -379, -196]}, "third": {"300 K": [-622, -424, -231, -83], "600 K": [-714, -516, -320, -131], "900 K": [-750, -551, -353, -153]}}, "conductivity_over_relaxation_time_1e18_per_ohm_m_s": {"300 K": [0.021, 0.21, 2.0, 15], "600 K": [0.016, 0.16, 1.5, 13], "900 K": [0.013, 0.13, 1.2, 11]}, "conductivity_over_relaxation_time_by_axis_1e18_per_ohm_m_s": {"best conducting": {"300 K": [0.028, 0.28, 2.8, 23], "600 K": [0.022, 0.22, 2.2, 18], "900 K": [0.018, 0.18, 1.7, 15]}, "second": {"300 K": [0.024, 0.24, 2.3, 15], "600 K": [0.017, 0.17, 1.6, 14], "900 K": [0.014, 0.14, 1.4, 13]}, "third": {"300 K": [0.01, 0.1, 1.0, 7.7], "600 K": [0.0081, 0.08, 0.79, 6.6], "900 K": [0.0064, 0.064, 0.63, 5.3]}}, "undoped_seebeck_coefficient_microvolt_per_K": {"900 K": -129}, "undoped_seebeck_coefficient_with_scattering_by_density_of_states_microvolt_per_K": {"900 K": -206}, "undoped_seebeck_coefficient_by_axis_microvolt_per_K": {"best conducting": {"900 K": 63}, "second": {"900 K": -242}, "third": {"900 K": -375}}, "undoped_conductivity_over_relaxation_time_1e18_per_ohm_m_s": {"900 K": 8.3e-05}, "undoped_conductivity_over_relaxation_time_by_axis_1e18_per_ohm_m_s": {"best conducting": {"900 K": 0.00011}, "second": {"900 K": 0.00011}, "third": {"900 K": 3.6e-05}}, "undoped_carriers_of_each_sign_per_cm3": {"900 K": 3600000000000000.0}, "fermi_level_above_the_conduction_band_bottom_eV": {"300 K": [-0.12, -0.06, 0.0, 0.11], "600 K": [-0.31, -0.19, -0.06, 0.08], "900 K": [-0.52, -0.34, -0.16, 0.05]}, "conductivity_mass_in_electron_masses": {"300 K": [1.4, 1.4, 1.4, 1.9], "600 K": [1.8, 1.8, 1.8, 2.2], "900 K": [2.2, 2.2, 2.3, 2.6]}, "seebeck_mass_in_electron_masses": {"300 K": [2.6, 2.6, 2.6, 2.7], "600 K": [2.7, 2.7, 2.7, 2.8], "900 K": [2.6, 2.6, 2.6, 2.5]}, "highest_power_factor_over_relaxation_time_1e10_W_per_m_K2_s": {"300 K": 12, "600 K": 26, "900 K": 33}, "doping_at_that_power_factor_per_cm3": {"300 K": 3e+20, "600 K": 7e+20, "900 K": 9e+20}, "seebeck_coefficient_at_that_power_factor_microvolt_per_K": {"300 K": -155, "600 K": -161, "900 K": -179}, "gap_of_these_bands_eV": 1.92}, "structure": {"cell": {"a": 6.692, "b": 11.42, "c": 5.857, "beta": 104.94}, "sites": [["Ag", "2e", 0, 0.0472, 0.25], ["P", "2e", 0, 0.3805, 0.25], ["P", "4g", 0.1715, 0.2434, 0.7979], ["S", "4g", 0.2248, 0.2543, 0.4593], ["S", "4g", 0.2437, 0.3915, -0.0103], ["S", "4g", 0.2934, 0.0968, 0.9528]], "relaxed_in": "r²SCAN+rVV10", "starting_structure": "a calculated one from the Open Quantum Materials Database"}, "ground_state": {"method": "r²SCAN+rVV10", "program": "dft", "energy_above_hull_meV_per_atom": 44, "magnetic_order": "none"}, "notes_on_the_results": {"notes": ["The bands have a gap of 1.92 eV, against a gap of 1.92 eV without spin–orbit coupling.", "Within 0.3 eV of their bottom, the conduction bands have minima at a point near k = (0.07, 0, −0.24) (2 valleys) and at a point near k = (0.07, 0.5, −0.11) (2 valleys, 0.17 eV higher). Here k is in the reciprocal axes of the conventional cell. Valleys with a barrier of under 15 meV between them count as one. Where two bands cross, the interpolation can make the crossing look like a valley.", "The sums count the calculated bands' states within 1.2 eV of the band edges, with BoltzTraP2's limit on the Fermi function's argument (fd._FD_XMAX) set to 60. For the second set, our script finds the mean squared velocity at each energy in bins of 0.005 meV, on up to eight randomly shifted k-meshes.", "BoltzTraP2 interpolated the bands from 981 k-points that symmetry leaves distinct, and misses further points near the edges by about 1 meV. The crystal's lattice planes lie up to 11.4 Å apart, so each k-point near a band edge was put on a line of 16 across the zone, at right angles to those planes. As a check, the sums were repeated with lines of half as many, and with a Fourier series that is smoother from one line to the next, each time with other random shifts. That changes the given tables of Seebeck coefficients and conductivities by 2% or less, with a coefficient's size taken as at least 86 μV/K and at most 500.", "The undoped values hang on the gap, and the coefficient above all on the assumption that electrons and holes have the same relaxation time. At 900 K they hold only for a perfect crystal, since a real one's defects can outnumber so few carriers. At 300 and 600 K so few carriers cross the gap that they aren't given."]}, "run_times": {"this_property": ["r²SCAN single point (20 atoms, 24 k-points): 11 s on 4 vCPUs (AMD EPYC).", "r²SCAN single point (20 atoms, 100 k-points): 11 s on 16 vCPUs (AMD EPYC).", "r²SCAN single point with band energies, 4 runs (20 atoms, 24 k-points): from 8 s (bands at 44 k-points) to 14 s (bands at 82 k-points) on 16 vCPUs (AMD EPYC), summing to 41 s.", "r²SCAN+SOC single point with band energies, 3 runs (20 atoms, 24 k-points): from 25 s (bands at 20 k-points) to 2.2 min (bands at 179 k-points) on 16 vCPUs (Intel Xeon), summing to 3.4 min.", "r²SCAN+SOC single point with band energies, 4 runs (20 atoms, 24 k-points): from 2.7 min to 5.6 min (both of those: bands at 194 k-points) on 16 vCPUs (Intel Xeon), summing to 15 min.", "BoltzTraP2, band interpolation and Boltzmann transport, 3 runs (20 atoms, 14 bands): from 15 s (537 irreducible k-points) to 24 s (981 irreducible k-points) on 4 vCPUs (AMD EPYC), summing to 62 s.", "BoltzTraP2, band interpolation and search for valleys (20 atoms, 14 bands, 210 irreducible k-points): 2 s on 4 vCPUs (AMD EPYC).", "Together these used 5.3 vCPU-hours."]}}